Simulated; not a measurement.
{"formula": "Ca2PdCu", "space_group": "P2_1/m", "property": "surface energy and work function", "of": {"face": "(1 0 -1)", "termination": "Cu, with Ca at 0.36 Å beneath it as cut"}, "method": {"name": "r²SCAN on a slab", "program": "dft", "known_error": "In our r²SCAN tests, work functions were 0.2 eV too low on average and up to 0.7 (37 faces of 16 crystals), and five elements' mean surface energies within 21% of measurement; compounds' are untested."}, "notes": ["The surface stress is rough: in our test on one face of a metal, it went from 0.8 to 1.9 N/m with the mesh and the thickness.", "The cut breaks 17.3 Ca–Cu (3.07 to 3.17 Å), 11.5 Ca–Ca (3.74 to 3.81 Å) and 5.8 Ca–Pd (3.04 Å) bonds per nm², for the two new faces together.", "The slab is bare and stoichiometric. A learned potential (PET-OMat) chose its cut and starting positions, from which r²SCAN relaxed it. A reconstruction may have been missed, and no other thickness was tried."], "structure": {"cell": {"a": 5.776, "b": 4.26, "c": 8.164, "beta": 110.72}, "sites": [["Ca", "2e", 0.2151, 0.25, 0.4311], ["Ca", "2e", 0.2205, 0.25, 0.9279], ["Pd", "2e", 0.6291, 0.25, 0.2822], ["Cu", "2e", 0.633, 0.25, 0.783]], "relaxed_in": "r²SCAN", "starting_structure": "a calculated one from the Open Quantum Materials Database", "slab": {"atoms": 24, "thickness_A": 16.2, "surface_cell": {"a": 4.26, "b": 8.16, "gamma": 90.0}}}, "values": {"surface_energy_J_per_m2": 0.8, "work_function_eV": 3.17, "tensile_surface_stress_averaged_over_directions_N_per_m": 0.0, "outer_atoms_move_out_from_slab_middle_A": {"Cu": -0.2}}, "ground_state": {"method": "r²SCAN", "program": "dft", "energy_above_hull_meV_per_atom": 8, "magnetic_order": "none"}, "run_times": {"this_property": ["The learned potential PET-OMat, first guess at the structure, which DFT may not use (8 atoms): 8 s on 4 vCPUs (AMD EPYC).", "The learned potential PET-OMat, screening and relaxations of candidate slabs, 3 runs (at most 112 atoms): from 26 s (1 face) to 2.2 min (14 faces) on 16 vCPUs (AMD EPYC), summing to 3.2 min.", "r²SCAN relaxation in a fixed cell, 4 runs (cell with vacuum): from 17 s to 25 s (both of those: 16 atoms, 63 k-points, 4 steps) on 16 vCPUs (AMD EPYC), summing to 86 s.", "r²SCAN single point, 7 runs: from 15 s (16 atoms, 130 k-points, cell with vacuum) to 66 s (24 atoms, 91 k-points, cell with vacuum) on 16 vCPUs, summing to 4.1 min.", "Together these used 2.3 vCPU-hours.", "These runs were for 4 cuts of its faces together."]}}